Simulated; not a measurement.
{"formula": "YPdAg2", "space_group": "I4/mmm", "property": "optical response and colour of a metal", "method": {"name": "r²SCAN", "program": "dft", "known_error": "In our tests on 21 metals, its reflectance near 633 nm missed the measured one by 4 percentage points in the median, but by 19 to 28 in copper, TiN and AuAl₂, and in an earlier test by 38 in VN."}, "notes": ["The spectrum is that of independent particles, without local fields or spin–orbit coupling. The free electrons' damping isn't calculated, but taken as 0.1 eV. The transitions between bands are smeared by 0.1 eV, and their lifetimes, which would smooth peaks and dips, are left out.", "A reflectance is a flat surface's at normal incidence, and the colour is that of its mirror reflection in daylight. They and ε are means over polarisations. The film is free-standing and has that mean ε, and the sunlight is AM1.5G. The sphere is far smaller than the wavelength, and a value for a range is a mean over photon energy. The dip is the lowest clear local minimum from 390 to 750 nm, and its place is only rough.", "r²SCAN puts the filled d bands of Ag too high, so any transitions from them begin too low, in a true metal by some tenths of an eV.", "The lowest plasmon is taken as the first energy at which ε₁ rises through zero with an ε₂ under 2, or under 5 if that zero is sharp. The strongest peak of energy loss can lie far higher. Over 8 eV ε₁ often grazes zero, so the plasmon can be many eV wide, and another zero could have counted. Its energy hasn't been tested against measurement."], "values": {"unscreened_plasma_energy_of_free_electrons_eV": 4.71, "least_unscreened_plasma_energy_over_polarisations_eV": 3.96, "polarisation_of_plasmon_and_onset": "across c", "lowest_plasmon_eV": 9.24, "interband_onset_eV": null, "reflectance_percent": {"450 nm": 45, "550 nm": 50, "633 nm": 52, "650 nm": 53}, "permittivity_at_633_nm": {"ε1": -0.27, "ε2": 16}, "dip_in_reflectance": {"wavelength_nm": 440, "reflectance_percent": 45}, "interband_ε2": {"0.5 eV": 22, "0.75 eV": 16, "1 eV": 13, "1.25 eV": 17, "1.5 eV": 21, "2 eV": 15, "3 eV": 14, "5 eV": 7.2}, "plasmonic_quality_−ε1/ε2_at_633_nm": 0.02, "colour_CIELAB": {"L*": 76, "a*": 0, "b*": 5, "C*": 5}, "sunlight_absorbed_by_an_opaque_piece_percent": 47, "daylight_through_a_10_nm_film_percent": 31, "width_of_hyperbolic_range_eV": 0.0, "absorption_of_a_small_sphere_in_water_um2_per_um3": {"400 to 700 nm": 16, "700 to 1350 nm": 6.3}, "mean_interband_ε2_from_800_to_2500_nm": 17}, "structure": {"cell": {"a": 4.053, "c": 9.184}, "sites": [["Y", "2a", 0, 0, 0], ["Pd", "2b", 0, 0, 0.5], ["Ag", "4d", 0, 0.5, 0.25]], "relaxed_in": "r²SCAN", "starting_structure": "a calculated one from the Alexandria database"}, "ground_state": {"method": "r²SCAN", "program": "dft", "energy_above_hull_meV_per_atom": 13, "magnetic_order": "none"}, "notes_on_the_results": {"notes": ["The free electrons' plasma energy is 4.71 eV (5.0 across c and 4.0 along c). The plasmon is given for light polarised across c, where the crystal conducts best. That polarisation's ε₁ first rises through zero at 1.12 eV, but with an ε₂ of 19 that is too damped to count as a plasmon. The lowest zero that is sharp, or has little loss, is the plasmon at 9.24 eV.", "Up to 8 eV, the mean ε₂ of the transitions between bands has local peaks of 24 at 1.6 eV and 4.2 at 7.5 eV. For light polarised across c, the ε₂ of the transitions between bands is already over 1 at 0.3 eV, the lowest energy that is looked at, so no onset is given. A clear window, in which it stays under 1 just above the plasmon, is looked for only where the plasmon lies under 5 eV.", "At 633 nm, by axis, ε is −5.8 + 19i across c and 11 + 11i along c. Depending on the polarisation, it reflects 59% across c and 38% along c, a contrast of 21 points.", "The absorption of a small sphere of it in water has no strong, clear peak between 0.5 and 5 eV, but rises to 71 μm² per μm³ by 5 eV. The sphere's plasmon needs ε₁ near −3.5 and a small ε₂.", "From 1.62 eV to 2.85 eV, ε₁ is negative for one polarisation and positive for another, and that is the widest of several such stretches. But to count as hyperbolic it has to be larger in size than ε₂ in both, and no such range is 0.05 eV wide. Within that stretch it comes nearest at 2.16 eV, where ε is −5.1 + 15i across c and 11 + 13i along c."]}, "run_times": {"this_property": ["r²SCAN single point with independent-particle optics (4 atoms, 864 k-points, 33 empty bands): 6.3 min on 4 vCPUs (AMD EPYC)."]}}